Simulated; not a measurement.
{"formula": "Cr4O(PO4)2", "space_group": "P2_1/c", "property": "orbital make-up of the electronic states", "method": {"name": "r²SCAN+U (U = 1 eV on Cr), with Löwdin's projections of the states", "program": "our DFT code", "known_error": "In our tests on eleven compounds of Cr to Ni, VASP's U, which acts on other orbitals than our DFT code's, gave the d states 1 to 9 points more of the valence edge, in one made the lowest empty state another band's, and moved the d states' centre up by up to 0.4 eV and the anion's p down by up to 0.6 in the five where those were compared, while another choice of orbitals often changes a share by 10 to 60% of itself."}, "notes": ["Our DFT code projects the states on free atoms' orbitals, made orthogonal by Löwdin's method, and our own script averages over energy, so counts and shares are approximate.", "A shell's centre is the mean energy of the middle 80% of its filled states, over all its element's atoms, and its marks are the means around their 10% and 90% points. Its count includes its share of the bonds, so a formally empty shell has one too.", "What a shell has below the lowest energy that is counted, as in the 2s bands of N, O and F, is left out, so its count can be short.", "Energies are from the valence-band top, and states are counted down to −12 eV. A shell may have gaps between its marks, so its centre is a mean and needn't be a level. Weight in a distant band can pull a mark far out, and the centre too.", "The U lowers the filled states of the shell that it acts on and raises the empty ones, so these figures depend on its size.", "The shares of the highest filled and the lowest empty state are means over any states that are degenerate with them. Those within 0.3 eV can differ, since a flatter band nearby can outweigh that state.", "The rest of the states lies in shells that aren't named, such as most elements' outer s, or in no orbital, as between the atoms. Most metals' empty p shells aren't projected on, so their neighbours' counts and shares take in part of that weight.", "The remaining notes are on the crystal's structure and ground state.", "In our tests on oxides, the gap in r²SCAN with a U missed measured ones by 0.5 eV on average, and was about as often too wide as too narrow.", "r²SCAN+U can choose the wrong magnetic order, or give one to a crystal that really has none."], "caution": "The crystal's structure or ground state is in some doubt; see the notes after the results.", "structure": {"cell": {"a": 6.38, "b": 11.951, "c": 9.461, "beta": 105.73}, "sites": [["Cr", "4e", 0.0413, 0.1369, 0.3162], ["Cr", "4e", 0.2838, 0.1104, 0.7537], ["Cr", "4e", 0.311, 0.5997, 0.453], ["Cr", "4e", 0.4176, 0.6116, 0.1005], ["P", "4e", 0.2144, 0.1787, 0.0863], ["P", "4e", 0.2546, 0.6197, 0.8055], ["O", "4e", 0.0192, 0.1062, 0.1003], ["O", "4e", 0.0193, 0.6475, 0.7305], ["O", "4e", 0.1436, 0.2075, 0.5182], ["O", "4e", 0.2527, 0.5571, 0.2368], ["O", "4e", 0.275, 0.5151, 0.908], ["O", "4e", 0.3313, 0.2043, 0.2546], ["O", "4e", 0.3578, 0.1096, 0.0146], ["O", "4e", 0.3712, 0.7101, 0.9153], ["O", "4e", 0.3801, 0.6025, 0.6874]], "relaxed_in": "r²SCAN+U (U = 1 eV on Cr)", "starting_structure": "a calculated one from the Materials Project"}, "values": {"filled_shells": {"Cr 3d": {"electrons_per_atom": 4.4, "centre_eV": -1.86, "lower_mark_eV": -5.9, "upper_mark_eV": -0.3}, "P 3p": {"electrons_per_atom": 1.1, "centre_eV": -8.09, "lower_mark_eV": -8.9, "upper_mark_eV": -5.2}, "O 2p": {"electrons_per_atom": 5.1, "centre_eV": -5.76, "lower_mark_eV": -8.9, "upper_mark_eV": -3.4}}, "shares_within_0.3_eV_of_the_valence_band_top_percent": {"Cr 3d": 77, "O 2p": 15, "P 3p": 1, "the rest": 7}, "shares_within_0.3_eV_of_the_conduction_band_bottom_percent": {"Cr 3d": 77, "O 2p": 13, "P 3p": 1, "the rest": 9}, "shares_of_the_highest_filled_state_percent": {"Cr 3d": 76, "O 2p": 16, "the rest": 8}, "shares_of_the_lowest_empty_state_percent": {"Cr 3d": 76, "O 2p": 14, "P 3p": 1, "the rest": 9}}, "ground_state": {"method": "r²SCAN+U", "program": "our DFT code", "energy_above_hull_meV_per_atom": 138, "magnetic_order": "antiferromagnetic"}, "notes_on_the_results": {"notes": ["The remaining notes are on the crystal's structure and ground state.", "The electrons with a U may settle in several states, and this is the lowest that a search found in this cell."]}, "run_times": {"this_property": ["Our DFT code, r²SCAN+U single point with density of states (60 atoms, 36 k-points, 270-point k-mesh for the density of states, spin-polarised): 16 min on 16 vCPUs (AMD EPYC)."]}}